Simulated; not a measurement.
{"formula": "PtBi", "space_group": "P6_3/mmc", "property": "dilute substitutional solute", "of": {"solute": "Zn"}, "method": {"name": "r²SCAN supercell, relaxed in a fixed cell and corrected for its strain", "program": "dft", "known_error": "In pure non-magnetic metals, plain r²SCAN missed 22 measured heats of solution by 0.13 eV on average and up to 0.5, 32 changes of volume by 0.6 Å³ and up to 3.8, with transition metals' the worst, and 18 bindings with a vacancy by 0.07 eV and up to 0.2, and all three heats at saturation were 0.3 to 0.7 eV too high; no compound was checked."}, "notes": ["One atom of Zn took the place of one of Bi or Pt in a supercell of 48 atoms that repeats every 10.4 Å, and the atoms were relaxed in the fixed cell. Each of two unlike sites was calculated.", "The values leave out spin–orbit coupling."], "caution": "The crystal's structure or ground state is in some doubt; see the notes after the results.", "structure": {"cell": {"a": 4.381, "c": 5.539}, "sites": [["Pt", "2a", 0, 0, 0], ["Bi", "2c", "1/3", "2/3", 0.25]], "relaxed_in": "r²SCAN", "starting_structure": "a measured one from the Crystallography Open Database"}, "values": {"replaces": "Bi", "heat_of_solution_from_its_element_eV": -0.52, "chemical_potential_of_the_replaced_atom_for_that_heat_from_its_element_eV": -0.56, "heat_of_solution_at_saturation_eV": 0.74, "change_of_volume_Å3_per_solute_atom": -12.0}, "ground_state": {"method": "r²SCAN", "program": "dft", "energy_above_hull_meV_per_atom": 0, "magnetic_order": "none"}, "notes_on_the_results": {"notes": ["Its heat of solution on Bi is −0.52 eV, counted from hcp Zn (space group P6_3/mmc), so dissolving it gives off heat. That is for the growth of the host that favours the solute most, with a chemical potential, counted from the element at 0 K, of −0.56 eV for Bi, in equilibrium with elemental Pt. The heat would be 0.24 eV on Pt, in the growth that favours each. So those differences needn't be site preferences. The Zn prefers the site of Bi to that of Pt by 1.04 eV where the host is grown poorest in Bi, and the site of Bi to that of Pt by 0.47 eV where it is poorest in Pt. At saturation the heat on Bi is 0.74 eV, with chemical potentials, counted from the elements at 0 K, of −0.98 eV for Zn and −0.27 eV for Bi, in equilibrium with solid PtZn from the Materials Project. The higher the heat at saturation, the less dissolves.", "With the Zn on Bi, relaxing moves the nearest atoms: 6 Pt by 0.14 Å inwards. The Zn stays on the site, and as nearest neighbours has 6 Pt at 2.74 Å. By the cell's stress and the host's bulk modulus, each atom of Zn would shrink the crystal by 12.0 Å³, or 52% of a mean atom's volume. For the fixed cell's strain, 0.03 eV has been taken off its energy there. This state has no moments, and no run started with one on the solute.", "On Pt the Zn would change the volume by +2.0 Å³, and has 2 Pt at 2.57 Å and 6 Bi at 2.98 Å.", "No site between the atoms was calculated. Each cell was relaxed again after the Zn had been pushed 0.3 Å off its place, so that no symmetry could hold it. That gained no more than 0.02 eV. A lower form may still have been missed. Zero-point motion and the entropy of vibrations are left out.", "The remaining notes are on the crystal's structure and ground state.", "Learned potentials relaxed some other structures of this formula and put them higher, and DFT didn't calculate them, so one may still be lower."]}, "run_times": {"this_property": ["Choice of a supercell: 4 s on 16 vCPUs (AMD EPYC).", "r²SCAN single point, 3 runs (4 atoms, 1,536 k-points): 11 to 13 s each on 4 vCPUs, summing to 36 s.", "r²SCAN single point, 4 runs (48 atoms): from 43 s (3×3×3 k-mesh, spin-polarised) to 87 s (128 k-points) on 16 vCPUs (AMD EPYC), summing to 4.2 min.", "r²SCAN relaxation in a fixed cell, 6 runs (48 atoms, 3×3×3 k-mesh): from 26 s (4 steps) to 1.9 min (5 steps) on 16 vCPUs (AMD EPYC), summing to 6.5 min.", "Together these used 2.9 vCPU-hours.", "Its runs, timed or not, include those on the perfect crystal, but not any shared ones behind its elements' energies and its competing phases."]}}